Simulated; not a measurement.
{"formula": "AsP", "space_group": "R-3m", "property": "orbital make-up of the electronic states", "method": {"name": "r²SCAN+rVV10, with Löwdin's projections of the states", "program": "our DFT code", "known_error": "In our tests on 61 crystals, our DFT code and VASP agreed within 0.05 eV on a centre and 1 point on a share nine times in ten, but another choice of orbitals often changes a share by 10 to 60% of itself, and typically moves a centre by 0.1 eV, or by 0.3 for an early metal's d and 0.7 for a metal's p."}, "notes": ["Our DFT code projects the states on free atoms' orbitals, made orthogonal by Löwdin's method, and our own script averages over energy, so counts and shares are approximate.", "A shell's centre is the mean energy of the middle 80% of its filled states, over all its element's atoms, and its marks are the means around their 10% and 90% points. Its count includes its share of the bonds, so a formally empty shell has one too.", "Energies are from the Fermi level, and states are counted down to −17 eV. A shell may have gaps between its marks, so its centre is a mean and needn't be a level. Weight in a distant band can pull a mark far out, and the centre too.", "Densities of states are of both spins, and are converged to about 5%, except beside narrow peaks and in dips. Those at the Fermi level are averaged over about 0.1 eV, so beside a steep edge they take in its tail.", "The rest of the states lies in shells that aren't named, such as most elements' outer s, or in no orbital, as between the atoms."], "caution": "The crystal's structure or ground state is in some doubt; see the notes after the results.", "values": {"filled_shells": {"As 4s": {"electrons_per_atom": 1.8, "centre_eV": -11.47, "lower_mark_eV": -15.2, "upper_mark_eV": -4.7}, "As 4p": {"electrons_per_atom": 3.2, "centre_eV": -4.61, "lower_mark_eV": -10.5, "upper_mark_eV": -1.9}, "P 3p": {"electrons_per_atom": 3.3, "centre_eV": -5.51, "lower_mark_eV": -11.9, "upper_mark_eV": -2.3}}, "states_at_the_fermi_level_per_eV_per_atom": 0.11, "mean_states_per_eV_per_atom_in_ranges_from_the_fermi_level": {"−1.5 to 0 eV": 0.12, "−0.3 to 0 eV": 0.072, "0 to 0.3 eV": 0.17, "0 to 1.5 eV": 0.54}, "shares_at_the_fermi_level_percent": {"As 4p": 46, "P 3p": 25, "As 4s": 6, "the rest": 23}, "states_at_the_fermi_level_per_eV_per_atom_of_its_element": {"As 4s": 0.012, "As 4p": 0.1, "P 3p": 0.056}}, "structure": {"cell": {"a": 3.534, "c": 22.62}, "sites": [["As", "6c", 0, 0, 0.0962], ["P", "6c", 0, 0, 0.3743]], "relaxed_in": "r²SCAN+rVV10", "starting_structure": "a calculated one from the Alexandria database"}, "ground_state": {"method": "r²SCAN+rVV10", "program": "our DFT code", "energy_above_hull_meV_per_atom": 47, "magnetic_order": "none"}, "notes_on_the_results": {"notes": ["Within 1.5 eV of the Fermi level the density of states, per eV and atom and averaged over about 0.1 eV, is highest (0.79) at +0.75 eV. Within 1.5 eV of the Fermi level it is lowest (0.046) at −0.30 eV.", "The remaining notes are on the crystal's structure and ground state.", "Another structure of this formula, one from the Materials Project in space group C2/m, lies 22 meV per atom below the crystal."]}, "run_times": {"this_property": ["Our DFT code, r²SCAN+rVV10 single point with density of states (4 atoms, 12×12×12 k-mesh, 22×22×22 k-mesh for the density of states): 11 s on 16 vCPUs (AMD EPYC)."]}}